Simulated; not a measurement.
{"formula": "Rb2MgSiS4", "space_group": "Fddd", "property": "relaxed structure and formation energy", "method": {"name": "r²SCAN+rVV10", "program": "dft"}, "notes": ["A learned potential took the relaxation's first steps, and DFT finished it. No distortion of lower symmetry was looked for, except any that an order of spins or orbitals brings, so the crystal may be unstable against one.", "The hull is built from a list of measured and predicted phases of these elements, in the same method. Most of those were relaxed by a learned potential and then loosely by DFT, which in a few left the potential's cell as it was.", "The formation energy is relative to bcc Rb, hcp Mg, diamond Si and orthorhombic S₈.", "Our list of phases has no other structure of this formula, so none was compared.", "The gap in r²SCAN+rVV10 is typically 20 to 30% too narrow, by our tests."], "values": {"formation_energy_eV_per_atom": -1.357, "energy_above_hull_meV_per_atom": 58, "cohesive_energy_eV_per_atom": 3.93, "band_gap_eV": 3.5, "gap_is_direct": true, "least_direct_gap_eV": 3.5, "density_g_per_cm3": 2.58, "volume_Å3_per_atom": 28.3, "magnetic_order": "none", "dimensions_of_bonding": 3, "is_polar": false, "nearest_neighbours_Å": {"Si–S": 2.14, "Mg–S": 2.4, "Rb–S": 3.43}, "neighbours": {"Rb": "8 S at 3.43 to 3.75 Å", "Mg": "4 S at 2.40 Å [MgS₄ tetrahedron, angles 93 to 119°]", "Si": "4 S at 2.14 Å [SiS₄ tetrahedron]", "S": "1 Si at 2.14 Å, 1 Mg at 2.40 Å and 4 Rb at 3.43 to 3.75 Å"}, "shortest_distances_of_other_pairs_Å": {"Mg–Si": 2.9, "Rb–Mg": 3.98, "Rb–Si": 3.98}, "lowest_mixture_of_other_formulas": [{"formula": "Rb2SiS3", "space_group": "C2/m", "share_of_atoms": 0.75, "formation_energy_eV_per_atom": -1.32, "structure_is_from": "the Materials Project"}, {"formula": "MgS", "space_group": "Fm-3m", "share_of_atoms": 0.25, "formation_energy_eV_per_atom": -1.699, "structure_is_from": "the Materials Project"}], "energy_above_that_mixture_meV_per_atom": 58}, "structure": {"origin_choice": 2, "cell": {"a": 5.804, "b": 13.172, "c": 23.694}, "sites": [["Rb", "16g", 0.125, 0.125, 0.303], ["Mg", "8a", 0.125, 0.125, 0.125], ["Si", "8b", 0.125, 0.125, 0.625], ["S", "32h", 0.0904, 0.2803, 0.824]], "relaxed_in": "r²SCAN+rVV10", "before_relaxation": {"source": "a calculated one from the Alexandria database", "space_group": "Fddd", "origin_choice": 2, "cell": {"a": 5.876, "b": 13.699, "c": 24.367}, "sites": [["Rb", "16g", 0.125, 0.125, 0.3044], ["Mg", "8a", 0.125, 0.125, 0.125], ["Si", "8b", 0.125, 0.125, 0.625], ["S", "32h", 0.0894, 0.2829, 0.8255]]}}, "notes_on_the_results": {"notes": ["Through its 4 S, Mg shares edges with 2 Si. Through its 4 S, Si shares edges with 2 Mg. That count leaves out Rb.", "No moments survive from a start with parallel spins.", "The band gap is direct, at Γ."], "on_the_method": {"known_error": "On compounds with a large volume per atom in our tests, it missed measured formation enthalpies by 0.06 eV per atom and volumes by 1.7% on average. Its competing phases and elements may have used any of our builds. Put on one zero, their energies agreed within 0.13 meV per atom in nine of ten, but about one magnetic run in fifty ended in another state."}}, "run_times": {"relaxation_and_ground_state": ["The learned potential PET-MAD, first guess at the structure, which DFT may not use (16 atoms): 9 s on 4 vCPUs (Intel Xeon).", "r²SCAN+rVV10 single point (16 atoms, 20 k-points, spin-polarised): 21 s on 4 vCPUs (Intel Xeon).", "r²SCAN+rVV10 single point (16 atoms, 120 k-points): 8 s on 16 vCPUs (AMD EPYC).", "r²SCAN+rVV10 relaxation (16 atoms, 20 k-points, 6 steps): 9 s on 16 vCPUs (Intel Xeon).", "r²SCAN+rVV10 single point with band energies (16 atoms, 20 k-points, bands at 42 k-points): 21 s on 16 vCPUs (Intel Xeon).", "r²SCAN+rVV10 single point with band energies (16 atoms, 20 k-points, bands at 9 k-points): 18 s on 4 vCPUs (Intel Xeon).", "Together these used 13 vCPU-minutes."]}}